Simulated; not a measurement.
{"formula": "CuGa3P2Se2", "space_group": "P-4m2", "property": "lattice thermal conductivity", "of": {"temperature_K": 300}, "method": {"name": "the phonons' Boltzmann equation with three-phonon, four-phonon and isotope scattering, and wave-like tunnelling between branches, on forces from r²SCAN", "program": "The DFT code, phono3py 4.13 and FourPhonon 1.3, with our own scripts for the force constants", "known_error": "In our test of r²SCAN near 300 K on 44 crystals that are bonded in three dimensions, it lay typically 13% above single crystals' measured values and 50% above polycrystals', and one in ten was off by a factor of 2."}, "notes": ["The crystal is taken as perfectly ordered, and any mixing of its elements on one kind of site, as in a solid solution, would usually lower the conductivity, and greatly if their masses differ widely.", "The conductivity is a mean over directions, for the perfect lattice as it is at 0 K, whether or not that survives to this temperature.", "The force constants were fitted to the forces in 140 randomly displaced supercells, with Born charges found by perturbation theory with r²SCAN.", "The strongest bonds set the cubic forces' share, which says little of a loosely held atom.", "The carriers' medians are weighted by the heat that each mode carries, and that of the free path needn't be the product of the other two. These medians follow whichever modes still carry the heat, so more scattering can raise them.", "Branches are counted from the lowest at each wavevector.", "The phonons' mesh has 1,445 wavevectors, and a listed mode's share of the heat is that of all its equivalent wavevectors together. The modes nearest Γ also stand for the longer waves that the mesh misses, so their shares, and those of the lowest frequencies, depend on the mesh.", "Tunnelling between branches is in the conductivity, and is left out of the shares of the heat and of the medians.", "The grains' walls are taken to scatter every phonon. The values by axis within one grain have the bulk crystal's tunnelling.", "An element's sites are numbered in the order in which the structure lists them.", "Wavevectors q are in the reciprocal axes of the conventional cell.", "The remaining notes are on the crystal's structure and ground state.", "r²SCAN puts Cu's and Ag's filled d levels too high, so such a compound's gap is typically 0.6 to 1.1 eV too narrow, and can close."], "values": {"conductivity_W_per_m_K": 11, "conductivity_by_axis_W_per_m_K": {"a": 13, "b": 13, "c": 6.8}, "isotopically_pure_conductivity_W_per_m_K": 11, "conductivity_in_100_nm_grains_W_per_m_K": 4.7, "conductivity_by_axis_within_one_100_nm_grain_W_per_m_K": {"a": 5.9, "b": 5.9, "c": 2.3}, "frequency_below_which_heat_is_carried_in_100_nm_grains_cm-1": {"50%": 76, "90%": 128}, "percent_of_heat_by_the_lowest_three_branches_in_100_nm_grains": 42, "lattice_thermal_diffusivity_mm2_per_s": 6.0, "isochoric_heat_capacity_MJ_per_m3_K": 1.79, "heat_carriers": {"median_free_path_nm": 170, "median_speed_km_per_s": 2.5, "median_lifetime_ps": 49, "percent_of_heat_capacity_that_carries_half_the_heat": 0.42}, "frequency_below_which_heat_is_carried_cm-1": {"50%": 39, "90%": 106}, "percent_of_heat_by_frequency_cm-1": {"0 to 20": 13, "20 to 40": 38, "40 to 60": 14, "60 to 80": 12, "80 to 100": 11, "100 to 120": 7, "120 to 140": 3, "over 140": 4}, "percent_of_heat_by_branch": {"1": 28, "2": 23, "3": 18, "4": 6, "5": 7, "6": 4, "7 to 24": 13}, "modes_that_carry_the_most_heat": [{"branch": 1, "at": "q = (1/17, 0, 0)", "equivalent_wavevectors": 4, "frequency_cm-1": 12, "speed_km_per_s": 2.3, "lifetime_ps": 1300, "percent_of_heat": 7.8}, {"branch": 3, "at": "q = (1/17, 0, 0)", "equivalent_wavevectors": 4, "frequency_cm-1": 27, "speed_km_per_s": 5.1, "lifetime_ps": 200, "percent_of_heat": 5.7}, {"branch": 1, "at": "q = (1/17, 0, 1/5)", "equivalent_wavevectors": 8, "frequency_cm-1": 20, "speed_km_per_s": 2.5, "lifetime_ps": 260, "percent_of_heat": 3.6}, {"branch": 3, "at": "q = (1/17, 0, 1/5)", "equivalent_wavevectors": 8, "frequency_cm-1": 42, "speed_km_per_s": 5.2, "lifetime_ps": 52, "percent_of_heat": 3.0}, {"branch": 1, "at": "q = (1/17, 1/17, 1/5)", "equivalent_wavevectors": 8, "frequency_cm-1": 21, "speed_km_per_s": 2.2, "lifetime_ps": 300, "percent_of_heat": 2.8}, {"branch": 2, "at": "q = (1/17, 0, 0)", "equivalent_wavevectors": 4, "frequency_cm-1": 17, "speed_km_per_s": 3.3, "lifetime_ps": 220, "percent_of_heat": 2.7}, {"branch": 1, "at": "q = (1/17, 1/17, 0)", "equivalent_wavevectors": 4, "frequency_cm-1": 21, "speed_km_per_s": 3.1, "lifetime_ps": 270, "percent_of_heat": 2.5}, {"branch": 2, "at": "q = (1/17, 0, 1/5)", "equivalent_wavevectors": 8, "frequency_cm-1": 22, "speed_km_per_s": 2.8, "lifetime_ps": 160, "percent_of_heat": 2.5}], "heat_capacity_weighted_anharmonic_linewidth_percent_of_frequency": 1.4, "cubic_forces_at_classical_thermal_displacements_percent_of_harmonic": 18, "four_phonon_percent_of_heat_carrying_phonons_scattering": 12, "tunnelling_percent_of_conductivity": 1}, "structure": {"cell": {"a": 3.884, "c": 11.143}, "sites": [["Cu", "1a", 0, 0, 0], ["Ga", "1d", 0, 0, 0.5], ["Ga", "2f", 0.5, 0.5, 0.2578], ["P", "2g", 0, 0.5, 0.3783], ["Se", "2g", 0, 0.5, 0.8745]], "relaxed_in": "r²SCAN", "starting_structure": "a calculated one, made by putting other elements into a structure from the Materials Project or the Crystallography Open Database and relaxing it with the learned potential PET-OMat"}, "ground_state": {"method": "r²SCAN", "program": "dft", "energy_above_hull_meV_per_atom": 8, "magnetic_order": "none"}, "notes_on_the_results": {"notes": ["The conductivity would be 14% higher without four-phonon scattering, and 1% lower in the relaxation-time approximation.", "Our own correction for the longest sound waves, which phono3py's mesh samples poorly, gives 15% of the conductivity.", "By the fitted force constants, the lowest optical mode at Γ is 60 cm⁻¹, moving the atoms mostly perpendicular to c, with 42% of its kinetic energy on Cu, 35% on Se and 19% on Ga (12% on Ga2); and the lowest mode of the waves that double the cell, at Z, is 42 cm⁻¹, moving the atoms mostly perpendicular to c, with 49% of its kinetic energy on Ga (31% on Ga2 and 18% on Ga1), 21% on Se, 16% on P and 14% on Cu.", "A separate calculation of its harmonic spectrum, by frozen waves, found no imaginary mode at its own wavevectors."]}, "run_times": {"this_property": ["Drawing of randomly displaced supercells: 1 s on 4 vCPUs (Intel Xeon).", "r²SCAN single point, 98 runs: from 15 s (24 atoms, 12 k-points) to 41 s (40 atoms, 2×2×2 k-mesh) on 4 vCPUs (AMD EPYC), summing to 50 min.", "r²SCAN single point, 46 runs: from 10 s (40 atoms, 10 k-points) to 34 s (40 atoms, 12 k-points) on 16 vCPUs (AMD EPYC), summing to 11 min.", "r²SCAN DFPT permittivity and Born charges with their ground state (8 atoms, 128 k-points, further k-points of its own for the field's response): 33 s on 16 vCPUs (AMD EPYC).", "phono3py and FourPhonon, phonon Boltzmann transport with three-phonon scattering and randomly sampled four-phonon processes, after a fit of force constants to given forces (8 atoms, 1,445 three-phonon q-points): 3.5 min on 16 vCPUs (AMD EPYC).", "Together these used 7.4 vCPU-hours."]}}